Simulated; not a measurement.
{"what": "Modifying a surface, as before an etch: added O, on bare 4H-SiC(11-20)", "coverage": "4 O atoms in the cell, which is 3.7 per nm², or 2 for each (1×1) cell of the unreconstructed face", "series": "The coverage changes, through 1, 4, 8, 16, 24 and 32 in the cell.", "method": "Plane-wave PAW DFT in our DFT code, with a smooth cutoff centred on 570 eV, a Γ-centred 3×3 mesh, a dipole correction, and Gaussian smearing of 0.02 eV, extrapolated to zero. Slabs and gases were relaxed in r²SCAN+rVV10. RPBE, rev-vdW-DF2 and HSE06 are single points on the r²SCAN+rVV10 structures and lattice, and of those only rev-vdW-DF2 has dispersion. The cell keeps the untreated lattice, so a modified layer can be strained. Energies have no zero-point, thermal or spin–orbit terms, and none is a barrier. Each slab's energy had a search for lower electronic states, spin-polarised ones included (a lighter one in HSE06). Each gas is the lowest of a few shapes, in each functional's own lowest spin, which needn't be the measured ground state.", "starting_surface": "C₅₆Si₅₆, over 107.2 Å². The slab was cut from the bulk crystal, with 7 atomic layers and a bare, relaxed back. The lowest 3 are held. The best arrangements from annealing with the learned potential PET-MAD-S were at most 0.01 eV lower in DFT.", "search": "Basin hopping with short anneals, on the learned potentials PET-MAD-XS and PET-MAD-S (1.6), which have no spin, tried 5,254 structures, with the added atoms on the surface, in its bonds and beneath it. From the lowest, 200 more were tried on another learned potential. The lowest structures at a neighbouring coverage (after a further search) and with other added elements were also tried here, first on a learned potential. The surface's own atoms could move, but none was added or lost. A structure didn't count if a molecule had come off, if two like added atoms had bonded, if one lay among the held atoms, or if it stood over 6 Å above the starting top. DFT calculated 10 of them and relaxed 2, with PET-MAD-S choosing the optimiser's steps. DFT ranked them without spin, apart from the few that had a search for lower states, and then tried 3 of the others again with spin. The lowest in this cell needn't be the real surface's form, nor one that it can reach.", "known_errors": "This kind's check against measurements passed for structures, and missed for energies and levels. In r²SCAN+rVV10, 25 bond lengths of adatoms on metals, Si and Ge were off by a mean 1.3% (0.03 Å), and the commonest site was right in all 30 layers, though for I on Ni(100) the lowest structure was a rebuilt one, and not the measured overlayer. It overbound H, O, Cl and I on metals by a mean 12% of the bond to the free atom (0.41 eV in 14 cases, against a mark of 8%), and by 28% in the four with a halogen. On those 14, rev-vdW-DF2 erred by 12% and RPBE by 5%. They take the lowest calculated coverage, which can be below the measured one. In r²SCAN+rVV10, eight changes of a work function, ionisation energy or electron affinity were off by a mean 38% (0.51 eV, against a mark of 25%), and 11 of 12 measured signs were right. The largest error was 87% (2.6 eV), for O on diamond, where the search found a rebuilt layer that the real surface needn't have. No binding energy was checked on a semiconductor. Against nine measured enthalpies of reactions among main-group gases, the bare electronic energies were off by a mean 2% (0.16 eV) in r²SCAN+rVV10, 8% in RPBE, 5% in rev-vdW-DF2 and 2% in HSE06. Against four of tungsten's fluorides, which also lack spin–orbit coupling, r²SCAN+rVV10 overbound by a mean 7% (0.9 eV). Removal energies haven't been checked against measurements, and aren't etch rates. They can jump by several eV between coverages, with how well the hole heals. Of about 1,600 whose remaining atoms another calculation also reached, a fifth were over 10% lower with the rest in its lowest known form. RPBE's removal energies can be far below the others'. In one test each on Si, TiN and HfO₂, relaxing the slabs in RPBE at its own volume raised them by 1, 5 and 19% (up to 0.65 eV), which closed under a fifth of that difference. A second search, twice as hard and from another seed, ended over 0.05 eV a cell above or below the first in 3 of 78 plain overlayers, and in 33 of 76 rebuilt layers. Those 33 differed by a median 3% of the mean reaction energy (0.04 eV), and four by over 10%. On the same structures and one k-point, VASP differed from our DFT code by a mean 0.7% in both 173 reaction energies (0.01 eV) and 100 removal energies (0.03 eV). Lower structures can still have been missed. A rebuilt layer's shift of levels depends on the structure that its search ended in, which all the methods share. In 76 such layers a second search moved it by a mean 22% (0.24 eV) in r²SCAN+rVV10, and by up to 2 eV, with a change of sign. It moved 78 plain overlayers' shifts by a mean 4%, and seven of those by 0.05 to 0.5 eV.", "lowest_structure_in_r²SCAN+rVV10": "Back bonds broken in the cell: 10. Added atoms that lie beneath a neighbour: 0. Atoms other than H, N, O, S and halogens that lie over 1.2 Å from the starting places that they best match: 4 C (up to 2.7 Å) and 2 Si (up to 1.7 Å). New bonds among the surface's own atoms: 4 C–Si and 2 C–C.", "reaction_energies_eV (negative is downhill)": [{"reaction": "1/2 O₂(g) → O(surface)", "mean_from_the_starting_surface": {"r²SCAN+rVV10": -4.09, "RPBE": -3.74, "rev-vdW-DF2": -4.03, "HSE06": -3.91}, "methods_on_its_sign": "they agree", "mean_from_1_to_4_in_the_cell": {"r²SCAN+rVV10": -4.5, "RPBE": -4.14, "rev-vdW-DF2": -4.38, "HSE06": -4.35}}, {"reaction": "O(g) → O(surface)", "mean_from_the_starting_surface": {"r²SCAN+rVV10": -6.92, "RPBE": -6.63, "rev-vdW-DF2": -7.11, "HSE06": -6.62}, "methods_on_its_sign": "they agree"}, {"reaction": "H₂O(g) → O(surface) + H₂(g)", "mean_from_the_starting_surface": {"r²SCAN+rVV10": -1.61, "RPBE": -1.37, "rev-vdW-DF2": -1.61, "HSE06": -1.29}, "methods_on_its_sign": "they agree"}], "taking_off_an_atom": {"about": "The energy to take one atom of the surface into the gas, alone or with ligands from within 5 Å. PET-MAD-S ranked up to 12 unlike atoms that have enough within that reach, mostly with only their own and the nearest others, and DFT relaxed what the easiest of those left behind. That had no further search, so each value is an upper bound on its reaction's energy in this cell. A lone atom was taken from a modified site. Bonds and moves are net changes, since a like atom can drop into the hole. Only these products were tried.", "from_this_surface": [{"leaves_as": "Si(g)", "its_unpaired_electrons_in_r²SCAN+rVV10": 2, "energy_eV": {"r²SCAN+rVV10": 8.09, "RPBE": 7.72, "rev-vdW-DF2": 8.0, "HSE06": 8.25}, "methods_on_the_sign": "they agree", "bonds_cut": {"Si–Si": 1, "C–Si": 2, "Si–O": 1}, "net_bonds_gained_by_the_rest": {"Si–O": 2, "C–Si": -1}, "atoms_tried": 4, "largest_move_of_the_rest_Å": 1.82}, {"leaves_as": "SiO(g)", "its_unpaired_electrons_in_r²SCAN+rVV10": 0, "energy_eV": {"r²SCAN+rVV10": 6.57, "RPBE": 5.57, "rev-vdW-DF2": 6.04, "HSE06": 6.35}, "methods_on_the_sign": "they agree", "bonds_cut": {"C–Si": 3, "Si–O": 1}, "net_bonds_gained_by_the_rest": {"C–Si": 2, "Si–Si": -1}, "its_ligands": "It had 1 of its 1 ligand already.", "atoms_tried": 6, "largest_move_of_the_rest_Å": 1.86}, {"leaves_as": "CO₂(g)", "its_unpaired_electrons_in_r²SCAN+rVV10": 0, "energy_eV": {"r²SCAN+rVV10": 8.4, "RPBE": 6.65, "rev-vdW-DF2": 7.69, "HSE06": 7.82}, "methods_on_the_sign": "they agree", "bonds_cut": {"C–Si": 1, "C–C": 1, "Si–O": 4}, "net_bonds_gained_by_the_rest": {"C–Si": 2}, "its_ligands": "It had none of its 2 ligands, and took 2 from other atoms.", "atoms_tried": 6, "largest_move_of_the_rest_Å": 1.56}], "from_the_starting_surface": [{"leaves_as": "Si(g)", "its_unpaired_electrons_in_r²SCAN+rVV10": 2, "energy_eV": {"r²SCAN+rVV10": 7.31, "RPBE": 6.17, "rev-vdW-DF2": 6.78, "HSE06": 7.17}, "methods_on_the_sign": "they agree", "bonds_cut": {"C–Si": 3}, "net_bonds_gained_by_the_rest": {"C–C": 2, "C–Si": -2}, "atoms_tried": 3, "largest_move_of_the_rest_Å": 2.42, "with_the_rest_in_its_lowest_known_form": {"about": "Another calculation reached a lower structure of the remaining atoms, by taking SiS off the surface with added S (1 in the cell). Getting there from this one may take several hops, which weren't calculated.", "energy_eV": {"r²SCAN+rVV10": 7.08, "RPBE": 5.91, "rev-vdW-DF2": 6.54, "HSE06": 6.98}}}]}, "the_modified_layer": {"about": "All in r²SCAN+rVV10, as means over each group. For the surface's own atoms, two numbers are the values before and after the modification. Bonds are judged by distance. A back bond joins two of the starting surface's atoms, other than H and terminal groups, and counts as broken once it's 25% longer or another atom has gone into it. ICOHP (more negative for a stronger covalent bond, and not a bond energy) and the bond order ICOBI come from our DFT code's own, still provisional projection, and compare only between bonds of the same elements. Bader's charges are left out where their basins are in doubt. Löwdin's depend on the projection, and show only trends.", "added_atoms": [{"atoms": "4 O, bonded to 2 Si", "height_over_those_Å": 0.68, "Bader_charge_e": -1.68, "Löwdin_charge_e": -0.77, "O–Si": {"length_Å": 1.667, "ICOHP_eV": -8.45, "ICOBI": 0.76}}], "lowest_and_highest_added_atom_over_the_starting_top_Å": [-0.25, 0.84], "mean_distance_to_the_nearest_like_added_atom_Å": {"O": 3.84}, "the_surface's_atoms": [{"atoms": "8 Si, bonded to 1 O of the added atoms", "rise_Å": 0.18, "Bader_charge_e": [2.79, 2.81], "change_of_Löwdin_charge_e": 0.09, "back_bonds_an_atom": {"before": 3.2, "kept": 2.2, "broken": 1.0, "new": {"Si": 0.2, "C": 0.5}}, "kept_back_bonds": {"to": "C", "length_Å": [1.831, 1.9], "ICOHP_eV": [-7.86, -7.11], "ICOBI": [0.934, 0.818]}}], "broken_back_bonds_in_the_cell": 10}, "levels_eV": {"about": "The edges are the highest filled and lowest empty levels on the mesh, from the vacuum over the top face. The whole slab's are often states of its untreated back, so the upper half's take only levels with a third or more of their weight above about the starting slab's middle, and can jump by 1 eV or more as a level crosses that share. They are a thin slab's, which may be surface states, and aren't the bulk's ionisation energy or electron affinity.", "edges": {"r²SCAN+rVV10": {"before": {"whole_slab": [-5.64, -4.63], "upper_half": [-5.64, -4.63]}, "after": {"whole_slab": [-5.73, -4.59], "upper_half": [-5.73, -4.11]}}, "HSE06": {"before": {"whole_slab": [-5.95, -4.39], "upper_half": [-5.95, -4.39]}, "after": {"whole_slab": [-6.09, -4.38], "upper_half": [-6.09, -3.86]}}}, "rise_of_the_vacuum_level_over_the_held_atoms'_potential": {"r²SCAN+rVV10": 0.09, "RPBE": 0.11, "rev-vdW-DF2": 0.08, "HSE06": 0.13}}, "other_structures": {"others_that_r²SCAN+rVV10_relaxed_to_within_0.01_to_0.2_eV_a_cell": 0}, "structure": {"about": "Relaxed in r²SCAN+rVV10, in Cartesian Å, and without its 64 deepest atoms.", "cell": [[10.652, 0.0, 0.0], [0.0, 10.068, 0.0], [0.0, 0.0, 29.0]], "added": ["O 6.47 9.06 12.13", "O 1.14 9.06 12.13", "O 6.91 5.41 11.04", "O 1.58 5.41 11.04"], "others": ["C 3.64 7.29 12.42", "C 8.97 7.29 12.42", "C 4.38 6.29 12.35", "C 9.70 6.29 12.35", "Si 2.65 8.66 11.62", "Si 7.98 8.66 11.62", "C 10.56 3.15 11.32", "C 5.23 3.15 11.32", "C 3.65 0.30 11.24", "C 8.98 0.30 11.24", "Si 5.30 5.01 11.23", "Si 10.62 5.01 11.23", "Si 9.07 2.21 11.15", "Si 3.74 2.21 11.15", "Si 5.36 9.52 10.95", "Si 0.03 9.52 10.95", "Si 0.85 2.47 9.85", "Si 6.17 2.47 9.85", "C 2.65 3.05 9.83", "C 7.97 3.05 9.83", "Si 2.61 4.99 9.79", "Si 7.94 4.99 9.79", "C 2.67 8.23 9.74", "C 8.00 8.23 9.74", "C 4.39 5.70 9.74", "C 9.71 5.70 9.74", "C 6.24 0.57 9.70", "C 0.91 0.57 9.70", "Si 4.46 7.63 9.68", "Si 9.79 7.63 9.68", "Si 2.70 0.01 9.58", "Si 8.02 0.01 9.58", "Si 1.77 7.52 8.25", "Si 7.10 7.52 8.25", "C 0.01 3.13 8.23", "C 5.33 3.13 8.23", "C 1.77 5.62 8.23", "C 7.09 5.62 8.23", "Si 10.63 5.02 8.21", "Si 5.30 5.02 8.21", "Si 3.56 2.52 8.19", "Si 8.89 2.52 8.19", "Si 0.03 10.06 8.12", "Si 5.36 10.06 8.12", "C 0.02 8.17 8.12", "C 5.34 8.17 8.12", "C 3.59 0.64 8.11", "C 8.92 0.64 8.11"]}, "second_search": {"method": "A random sample of series was searched again, twice as hard and from another seed, with the same DFT. The rest of this record is the first search's.", "lowest_structure_in_r²SCAN+rVV10": "Back bonds broken in the cell: 12. Added atoms that lie beneath a neighbour: 1. Atoms other than H, N, O, S and halogens that lie over 1.2 Å from the starting places that they best match: 2 C (up to 3.3 Å) and 2 Si (up to 5.6 Å; 2 lifted by over 1.5 Å, and at most 2.1). New bonds among the surface's own atoms: 6 C–C, 1 Si–Si and 1 C–Si.", "mean_energy_of 1/2 O₂(g) → O(surface), eV": {"r²SCAN+rVV10": -3.97, "RPBE": -3.66, "rev-vdW-DF2": -4.09}, "rise_of_the_vacuum_level_eV": {"r²SCAN+rVV10": 0.65, "RPBE": 0.58, "rev-vdW-DF2": 0.5}}, "run_times": ["r²SCAN+rVV10 relaxation of the starting surface in our DFT code, with other functionals' single points (112 atoms): 855 s on 16 vCPUs (Intel Xeon).", "r²SCAN+rVV10 relaxations of a gas in our DFT code, with other functionals' single points, 7 runs (1 to 3 atoms): 29 to 800 s each on 8 vCPUs (AMD EPYC).", "relaxations with the treatment undone, on the learned potential PET-MAD-S (1.6): 39 s on 16 vCPUs (AMD EPYC 9755).", "r²SCAN+rVV10 relaxations of the surfaces that products leave behind, in our DFT code, with other functionals' single points, 2 runs (111 to 115 atoms): 4,092 to 13,055 s each on 16 vCPUs (Intel Xeon).", "HSE06 single points in our DFT code, from r²SCAN+rVV10's states, 2 runs (112 to 114 atoms): 55 to 102 s each on one H100.", "basin hopping on the learned potentials PET-MAD-XS and PET-MAD-S (1.6), 5 runs (116 atoms): 1,077 to 2,738 s each on 16 vCPUs (AMD EPYC, Intel Xeon).", "random changes to structures, with no calculation, 2 runs: 6 to 9 s each on 4 vCPUs (AMD EPYC).", "relaxations with a learned potential, and not DFT, 4 runs (116 atoms): 2 to 18 s each on one shared H100.", "r²SCAN+rVV10 relaxations of a coverage's candidates in our DFT code, with other functionals' single points, 3 runs (116 atoms): 767 to 4,507 s each on 16 vCPUs (AMD EPYC, Intel Xeon)."]}